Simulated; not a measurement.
{"series": "Ions by the loss of Br from MBr2I2, in the gas", "what_changes": "the central atom, M", "about": "These values are gathered from the members' own records, and the series may have further members that aren't given here. A pair of members is compared in the methods that have both. The methods disagree on it if two put it in opposite orders, each by more than any stated margin, and it's otherwise too close to tell if one is within that margin. Signs are counted likewise. A percentage is null where the mean size is within the margin. Agreement between methods doesn't show that they're right.", "quantities": [{"quantity": "the threshold at 0 K of dissociative attachment, with the electron on what is lost, in eV", "methods_and_checks": ["A threshold is the least energy that an electron has to bring for the parts at rest, with no barrier or resonance calculated, and a negative one means that the step gives out energy. Single points in PySCF, in a triple-zeta basis with diffuse functions (quadruple zeta for CCSD(T)), on ωB97X-D3(BJ) structures, with a shared spin–orbit shift and, unless the value is vertical, zero-point energy. A member may never have been made. Each ion has the lowest form that any start reached. Other isomers weren't searched for, and may lie lower. Thresholds of attachment aren't checked against measurements."], "members": [{"member": "e⁻ + CBr2I2 → CBrI2 + Br⁻", "ωB97M-V": -1.06, "PBE0-D3(BJ)": -1.15, "r²SCAN-D4": -1.3, "B2GP-PLYP-D3(BJ)": -1.02, "CCSD(T)": -1.08}, {"member": "e⁻ + SiBr2I2 → SiBrI2 + Br⁻", "ωB97M-V": 0.4, "PBE0-D3(BJ)": 0.3, "r²SCAN-D4": 0.19, "B2GP-PLYP-D3(BJ)": 0.35, "CCSD(T)": 0.34}, {"member": "e⁻ + GeBr2I2 → GeBrI2 + Br⁻", "ωB97M-V": -0.35, "PBE0-D3(BJ)": -0.33, "r²SCAN-D4": -0.44, "B2GP-PLYP-D3(BJ)": -0.26, "CCSD(T)": -0.29}], "agreement": {"margin": 0.05, "all methods": {"on_each_member's_sign": {"agree": 3, "disagree": 0}, "on_each_pair's_order": {"agree": 3, "disagree": 0}}, "PBE0-D3(BJ) against ωB97M-V": {"on_each_member's_sign": {"agree": 3, "disagree": 0}, "on_each_pair's_order": {"agree": 3, "disagree": 0}, "mean_difference": -0.0567, "mean_absolute_difference_as_percent_of_the_mean_size": 11.6, "mean_absolute_difference_in_changes_between_members_as_percent_of_their_mean_size": 8.2}, "r²SCAN-D4 against ωB97M-V": {"on_each_member's_sign": {"agree": 3, "disagree": 0}, "on_each_pair's_order": {"agree": 3, "disagree": 0}, "mean_difference": -0.18, "mean_absolute_difference_as_percent_of_the_mean_size": 29.8, "mean_absolute_difference_in_changes_between_members_as_percent_of_their_mean_size": 10.3}, "B2GP-PLYP-D3(BJ) against ωB97M-V": {"on_each_member's_sign": {"agree": 3, "disagree": 0}, "on_each_pair's_order": {"agree": 3, "disagree": 0}, "mean_difference": 0.0267, "mean_absolute_difference_as_percent_of_the_mean_size": 9.9, "mean_absolute_difference_in_changes_between_members_as_percent_of_their_mean_size": 9.6}, "CCSD(T) against ωB97M-V": {"on_each_member's_sign": {"agree": 3, "disagree": 0}, "on_each_pair's_order": {"agree": 3, "disagree": 0}, "mean_difference": -0.00667, "mean_absolute_difference_as_percent_of_the_mean_size": 7.7, "mean_absolute_difference_in_changes_between_members_as_percent_of_their_mean_size": 8.2}}}, {"quantity": "the threshold at 0 K of dissociative ionisation, in eV", "methods_and_checks": ["A threshold is the least energy that an electron has to bring for the parts at rest, with no barrier or resonance calculated, and a negative one means that the step gives out energy. Single points in PySCF, in a triple-zeta basis with diffuse functions (quadruple zeta for CCSD(T)), on ωB97X-D3(BJ) structures, with a shared spin–orbit shift and, unless the value is vertical, zero-point energy. A member may never have been made. Each ion has the lowest form that any start reached. Other isomers weren't searched for, and may lie lower. The check that follows covers only the members that are marked as within it. On 16 measured thresholds of dissociative ionisation (of halomethanes, three hydrides and three carbonyls), ωB97M-V is off by a mean of 0.25 eV (2.1%), which passes the limit of 3% that was set beforehand, as do its trends."], "members": [{"member": "e⁻ + CBr2I2 → CBrI2⁺ + Br + 2 e⁻", "note": "It's within the check.", "ωB97M-V": 9.77, "PBE0-D3(BJ)": 9.7, "r²SCAN-D4": 9.56, "B2GP-PLYP-D3(BJ)": 9.68, "CCSD(T)": 9.75}, {"member": "e⁻ + SiBr2I2 → SiBrI2⁺ + Br + 2 e⁻", "ωB97M-V": 10.94, "PBE0-D3(BJ)": 10.97, "r²SCAN-D4": 10.95, "B2GP-PLYP-D3(BJ)": 10.87, "CCSD(T)": 10.92}, {"member": "e⁻ + GeBr2I2 → GeBrI2⁺ + Br + 2 e⁻", "ωB97M-V": 10.68, "PBE0-D3(BJ)": 10.71, "r²SCAN-D4": 10.71, "B2GP-PLYP-D3(BJ)": 10.65, "CCSD(T)": 10.66}], "agreement": {"margin": 0.05, "all methods": {"on_each_member's_sign": {"agree": 3, "disagree": 0}, "on_each_pair's_order": {"agree": 3, "disagree": 0}}, "PBE0-D3(BJ) against ωB97M-V": {"on_each_member's_sign": {"agree": 3, "disagree": 0}, "on_each_pair's_order": {"agree": 3, "disagree": 0}, "mean_difference": -0.00333, "mean_absolute_difference_as_percent_of_the_mean_size": 0.4, "mean_absolute_difference_in_changes_between_members_as_percent_of_their_mean_size": 8.5}, "r²SCAN-D4 against ωB97M-V": {"on_each_member's_sign": {"agree": 3, "disagree": 0}, "on_each_pair's_order": {"agree": 3, "disagree": 0}, "mean_difference": -0.0567, "mean_absolute_difference_as_percent_of_the_mean_size": 0.8, "mean_absolute_difference_in_changes_between_members_as_percent_of_their_mean_size": 20.5}, "B2GP-PLYP-D3(BJ) against ωB97M-V": {"on_each_member's_sign": {"agree": 3, "disagree": 0}, "on_each_pair's_order": {"agree": 3, "disagree": 0}, "mean_difference": -0.0633, "mean_absolute_difference_as_percent_of_the_mean_size": 0.6, "mean_absolute_difference_in_changes_between_members_as_percent_of_their_mean_size": 5.1}, "CCSD(T) against ωB97M-V": {"on_each_member's_sign": {"agree": 3, "disagree": 0}, "on_each_pair's_order": {"agree": 3, "disagree": 0}, "mean_difference": -0.02, "mean_absolute_difference_as_percent_of_the_mean_size": 0.2, "mean_absolute_difference_in_changes_between_members_as_percent_of_their_mean_size": 0.0}}}, {"quantity": "the threshold at 0 K of dissociative attachment, with the electron on what remains, in eV", "methods_and_checks": ["A threshold is the least energy that an electron has to bring for the parts at rest, with no barrier or resonance calculated, and a negative one means that the step gives out energy. Single points in PySCF, in a triple-zeta basis with diffuse functions (quadruple zeta for CCSD(T)), on ωB97X-D3(BJ) structures, with a shared spin–orbit shift and, unless the value is vertical, zero-point energy. A member may never have been made. Each ion has the lowest form that any start reached. Other isomers weren't searched for, and may lie lower. Thresholds of attachment aren't checked against measurements."], "members": [{"member": "e⁻ + CBr2I2 → CBrI2⁻ + Br", "ωB97M-V": -0.18, "PBE0-D3(BJ)": -0.16, "r²SCAN-D4": -0.35, "B2GP-PLYP-D3(BJ)": -0.12, "CCSD(T)": -0.26}, {"member": "e⁻ + SiBr2I2 → SiBrI2⁻ + Br", "ωB97M-V": 0.31, "PBE0-D3(BJ)": 0.48, "r²SCAN-D4": 0.52, "B2GP-PLYP-D3(BJ)": 0.46, "CCSD(T)": 0.39}, {"member": "e⁻ + GeBr2I2 → GeBrI2⁻ + Br", "ωB97M-V": -0.94, "PBE0-D3(BJ)": -0.76, "r²SCAN-D4": -0.77, "B2GP-PLYP-D3(BJ)": -0.75, "CCSD(T)": -0.83}], "agreement": {"margin": 0.05, "all methods": {"on_each_member's_sign": {"agree": 3, "disagree": 0}, "on_each_pair's_order": {"agree": 3, "disagree": 0}}, "PBE0-D3(BJ) against ωB97M-V": {"on_each_member's_sign": {"agree": 3, "disagree": 0}, "on_each_pair's_order": {"agree": 3, "disagree": 0}, "mean_difference": 0.123, "mean_absolute_difference_as_percent_of_the_mean_size": 25.9, "mean_absolute_difference_in_changes_between_members_as_percent_of_their_mean_size": 12.8}, "r²SCAN-D4 against ωB97M-V": {"on_each_member's_sign": {"agree": 3, "disagree": 0}, "on_each_pair's_order": {"agree": 3, "disagree": 0}, "mean_difference": 0.07, "mean_absolute_difference_as_percent_of_the_mean_size": 38.5, "mean_absolute_difference_in_changes_between_members_as_percent_of_their_mean_size": 30.4}, "B2GP-PLYP-D3(BJ) against ωB97M-V": {"on_each_member's_sign": {"agree": 3, "disagree": 0}, "on_each_pair's_order": {"agree": 3, "disagree": 0}, "mean_difference": 0.133, "mean_absolute_difference_as_percent_of_the_mean_size": 28.0, "mean_absolute_difference_in_changes_between_members_as_percent_of_their_mean_size": 10.4}, "CCSD(T) against ωB97M-V": {"on_each_member's_sign": {"agree": 3, "disagree": 0}, "on_each_pair's_order": {"agree": 3, "disagree": 0}, "mean_difference": 0.0367, "mean_absolute_difference_as_percent_of_the_mean_size": 18.9, "mean_absolute_difference_in_changes_between_members_as_percent_of_their_mean_size": 15.2}}}]}